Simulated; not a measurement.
{"material": "amorphous Y₀.₇Hf₀.₃O₁.₆₅ on monolayer MoSe₂", "family": "amorphous insulators on monolayer channels", "design": {"channel": "MoSe2", "host": "Y", "guest": "Hf", "share": 0.3, "nitrogen": 0}, "what": "one cell of amorphous Y₀.₇Hf₀.₃O₁.₆₅", "formula": "Hf11Y26O61", "method": "Quenched from the melt with the learned potential PET-MAD, which also gave the vibrations, and relaxed with its cell in r²SCAN (our DFT code). The gap with vibrations is from one snapshot, so its difference from the gap at rest is noisy. A gap is at Γ. It passes over one filled level for every 20 anions, and up to as many empty ones that are spread over fewer than ten atoms. The optical permittivity is from r²SCAN in VASP.", "check_against_measurements": {"summary": "This method failed its check, against 20 barriers for holes by photoemission on MoS₂ and WS₂ of one or more layers. A change of insulator was 1.31 eV off (root mean square), where 0.5 was allowed and predicting no change gives 1.28. The values were 1.0 eV off, and the worst, one each of TiO₂ and ZnO, 2.5 eV. Three changes of channel on silica were 0.95 eV off, against 0.57. Six conduction edges by internal photoemission were from 0.4 eV too low to 1.4 eV too high. These figures are from before hydrogen was tethered to the anions in the melt. The channel's gap, which the barrier for electrons subtracts, is unchecked, as are the density, the permittivity and the bonds.", "properties": {}}, "caveats": ["By our own rule, a cell is partly crystallised if its cations' strongest Bragg peak is over half a perfect crystal's. Glassy ones have 0.15 to 0.4 of it, and some lie between.", "The hybrid's gaps of these glasses can miss those of real films by about 2 eV either way. Silica's is 9.9 eV against a measured 8.9 (Afanas'ev and Stesmans, 2000)."], "quench_ps": 13.8, "partly_crystallised": false, "density_g_cm3": 6.144, "optical_permittivity_zz": 3.853, "gap_ev": {"r2scan": 4.399, "hse06": 5.391, "dielectric_dependent_pbe0": 6.215, "dielectric_dependent_pbe0_with_vibrations": 5.748}, "cations": {"Hf": {"anions_around": 5.909, "median_bond_angstrom": 2.084}, "Y": {"anions_around": 6.538, "median_bond_angstrom": 2.297}}, "largest_force_left_ev_angstrom": 0.03, "structure_from_learned_potential": {"lattice_angstrom": [[11.273, 0.0, 0.0], [0.0, 11.273, 0.0], [0.0, 0.0, 11.273]], "sites_fractional": [["O", 0.0635, 0.8733, 0.0833], ["Hf", 0.735, 0.9918, 0.7811], ["Hf", 0.5191, 0.3239, 0.1865], ["O", 0.0155, 0.8005, 0.3461], ["Y", 0.7321, 0.9349, 0.5059], ["Y", 0.9947, 0.0794, 0.4814], ["O", 0.3555, 0.0397, 0.3686], ["O", 0.6904, 0.0859, 0.6366], ["Y", 0.6958, 0.5233, 0.8791], ["O", 0.838, 0.7438, 0.4788], ["O", 0.2736, 0.7181, 0.0031], ["O", 0.0621, 0.3382, 0.9368], ["O", 0.2168, 0.0914, 0.0838], ["O", 0.3374, 0.4531, 0.4954], ["Y", 0.4053, 0.5974, 0.0687], ["Y", 0.0554, 0.9972, 0.7764], ["O", 0.3907, 0.282, 0.3016], ["O", 0.018, 0.8163, 0.8273], ["O", 0.3452, 0.576, 0.2712], ["Hf", 0.57, 0.0169, 0.9961], ["O", 0.5413, 0.9765, 0.8188], ["Y", 0.2051, 0.7279, 0.8152], ["O", 0.5836, 0.571, 0.4901], ["O", 0.1861, 0.1423, 0.8068], ["O", 0.0791, 0.0381, 0.3133], ["O", 0.8503, 0.0038, 0.3595], ["O", 0.3154, 0.57, 0.7119], ["O", 0.8903, 0.2345, 0.5185], ["O", 0.8421, 0.6101, 0.7882], ["Y", 0.4794, 0.4769, 0.6385], ["O", 0.9041, 0.9577, 0.6089], ["Y", 0.7517, 0.2739, 0.6621], ["O", 0.1369, 0.9595, 0.5871], ["Y", 0.4618, 0.9177, 0.2567], ["O", 0.7901, 0.6092, 0.0358], ["O", 0.5945, 0.6064, 0.7259], ["O", 0.5853, 0.3159, 0.5457], ["Y", 0.877, 0.2295, 0.9655], ["Hf", 0.2412, 0.9038, 0.0527], ["O", 0.1421, 0.2837, 0.3793], ["Y", 0.7509, 0.6431, 0.622], ["Y", 0.3536, 0.0304, 0.7797], ["Hf", 0.5519, 0.2785, 0.9249], ["O", 0.5537, 0.6552, 0.9571], ["Y", 0.95, 0.7324, 0.9859], ["Y", 0.6706, 0.7612, 0.0943], ["O", 0.4202, 0.9423, 0.0451], ["Y", 0.2291, 0.1402, 0.2707], ["O", 0.4163, 0.1692, 0.9051], ["O", 0.8092, 0.4543, 0.5775], ["Y", 0.7208, 0.1016, 0.2435], ["Y", 0.6875, 0.4239, 0.4244], ["O", 0.4335, 0.3828, 0.0356], ["O", 0.3972, 0.0603, 0.6008], ["O", 0.0791, 0.6512, 0.6704], ["O", 0.5589, 0.1681, 0.1062], ["Y", 0.4857, 0.1562, 0.4724], ["Hf", 0.515, 0.6454, 0.3371], ["O", 0.603, 0.0327, 0.3865], ["Y", 0.9846, 0.3944, 0.4596], ["O", 0.8332, 0.358, 0.8225], ["O", 0.0644, 0.5789, 0.9348], ["Y", 0.2331, 0.2367, 0.9586], ["O", 0.678, 0.1469, 0.8995], ["Hf", 0.259, 0.418, 0.3357], ["O", 0.2025, 0.4, 0.1526], ["Y", 0.0235, 0.7989, 0.5539], ["Hf", 0.8758, 0.6887, 0.3062], ["O", 0.9166, 0.3648, 0.1166], ["Hf", 0.9627, 0.9539, 0.2091], ["Y", 0.322, 0.8936, 0.5238], ["Y", 0.9877, 0.4794, 0.7779], ["O", 0.6703, 0.3727, 0.0283], ["O", 0.7003, 0.8856, 0.9363], ["O", 0.0878, 0.4263, 0.6173], ["O", 0.854, 0.8089, 0.1684], ["Hf", 0.2029, 0.5594, 0.5741], ["O", 0.5763, 0.374, 0.7836], ["O", 0.3633, 0.826, 0.7101], ["Y", 0.7665, 0.4693, 0.1639], ["O", 0.8578, 0.5046, 0.3405], ["O", 0.6765, 0.2882, 0.2802], ["O", 0.4685, 0.7976, 0.415], ["O", 0.2199, 0.918, 0.875], ["Hf", 0.0571, 0.4627, 0.0767], ["O", 0.4961, 0.7321, 0.179], ["O", 0.6915, 0.8377, 0.6801], ["O", 0.273, 0.8556, 0.225], ["O", 0.8783, 0.0856, 0.1224], ["Y", 0.1747, 0.7033, 0.2878], ["O", 0.0126, 0.6146, 0.1775], ["O", 0.1278, 0.5272, 0.3947], ["Y", 0.5343, 0.779, 0.794], ["O", 0.8873, 0.0797, 0.8316], ["O", 0.6956, 0.6765, 0.2826], ["O", 0.57, 0.4854, 0.2448], ["O", 0.6319, 0.9496, 0.1536], ["O", 0.2103, 0.7281, 0.4867]]}, "structure_after_r2scan": {"lattice_angstrom": [[11.279, 0.108, -0.379], [0.108, 11.22, 0.058], [-0.379, 0.058, 11.228]], "sites_fractional": [["O", 0.0453, 0.8788, 0.0721], ["Hf", 0.7089, 0.9754, 0.7974], ["Hf", 0.5079, 0.3289, 0.193], ["O", 0.0194, 0.8032, 0.3484], ["Y", 0.7426, 0.9338, 0.505], ["Y", 0.0019, 0.0899, 0.468], ["O", 0.3644, 0.043, 0.3749], ["O", 0.6749, 0.0721, 0.6315], ["Y", 0.7006, 0.5154, 0.8763], ["O", 0.8452, 0.7486, 0.4786], ["O", 0.2684, 0.7274, 0.0138], ["O", 0.0543, 0.3435, 0.9374], ["O", 0.1974, 0.1016, 0.0812], ["O", 0.3418, 0.4449, 0.5057], ["Y", 0.4089, 0.597, 0.0657], ["Y", 0.0345, 0.0083, 0.7704], ["O", 0.3924, 0.2867, 0.3095], ["O", 0.0095, 0.8208, 0.7967], ["O", 0.3499, 0.5747, 0.2811], ["Hf", 0.5306, 0.0285, 0.0019], ["O", 0.5351, 0.9335, 0.8497], ["Y", 0.1933, 0.7354, 0.8239], ["O", 0.6063, 0.5494, 0.4755], ["O", 0.1705, 0.1483, 0.7982], ["O", 0.08, 0.0402, 0.3061], ["O", 0.8526, 0.0091, 0.3533], ["O", 0.3508, 0.5887, 0.7118], ["O", 0.8838, 0.2448, 0.5092], ["O", 0.8476, 0.6152, 0.8005], ["Y", 0.4991, 0.4656, 0.6254], ["O", 0.9158, 0.9746, 0.595], ["Y", 0.7772, 0.2336, 0.6749], ["O", 0.1446, 0.9719, 0.5842], ["Y", 0.4638, 0.9171, 0.2619], ["O", 0.7875, 0.6048, 0.0363], ["O", 0.6103, 0.5979, 0.7126], ["O", 0.6118, 0.3062, 0.5606], ["Y", 0.8681, 0.2395, 0.9766], ["Hf", 0.2226, 0.9068, 0.0604], ["O", 0.1458, 0.2819, 0.3845], ["Y", 0.7639, 0.6494, 0.6244], ["Y", 0.3266, 0.0269, 0.7719], ["Hf", 0.5428, 0.2802, 0.9285], ["O", 0.545, 0.6537, 0.9454], ["Y", 0.9248, 0.7397, 0.9534], ["Y", 0.6697, 0.7612, 0.085], ["O", 0.3942, 0.962, 0.0707], ["Y", 0.2286, 0.1417, 0.2706], ["O", 0.409, 0.1563, 0.9048], ["O", 0.8554, 0.47, 0.5934], ["Y", 0.7155, 0.106, 0.2371], ["Y", 0.7295, 0.4018, 0.4481], ["O", 0.4198, 0.3748, 0.0291], ["O", 0.4084, 0.0511, 0.6105], ["O", 0.0884, 0.6481, 0.6686], ["O", 0.5498, 0.1765, 0.1124], ["Y", 0.5079, 0.1433, 0.4935], ["Hf", 0.5277, 0.6407, 0.3303], ["O", 0.6086, 0.0301, 0.3784], ["Y", 0.0075, 0.4002, 0.4719], ["O", 0.8264, 0.3584, 0.8201], ["O", 0.0654, 0.5863, 0.933], ["Y", 0.2252, 0.2414, 0.9548], ["O", 0.6531, 0.1326, 0.9007], ["Hf", 0.2616, 0.419, 0.3415], ["O", 0.1994, 0.4049, 0.1589], ["Y", 0.0333, 0.8054, 0.556], ["Hf", 0.8841, 0.6862, 0.3059], ["O", 0.9162, 0.3728, 0.1173], ["Hf", 0.9556, 0.9526, 0.2054], ["Y", 0.3188, 0.8995, 0.5145], ["Y", 0.989, 0.4768, 0.7724], ["O", 0.6812, 0.3597, 0.0199], ["O", 0.7624, 0.8571, 0.9253], ["O", 0.1167, 0.4244, 0.634], ["O", 0.8467, 0.8098, 0.1752], ["Hf", 0.2205, 0.5639, 0.5846], ["O", 0.5567, 0.3794, 0.7929], ["O", 0.3373, 0.8328, 0.7099], ["Y", 0.7592, 0.4691, 0.1706], ["O", 0.8677, 0.4993, 0.3452], ["O", 0.6745, 0.3009, 0.2817], ["O", 0.4804, 0.7882, 0.417], ["O", 0.2022, 0.9244, 0.8801], ["Hf", 0.0523, 0.4723, 0.0771], ["O", 0.4961, 0.738, 0.1745], ["O", 0.6837, 0.8354, 0.6751], ["O", 0.2651, 0.8632, 0.2377], ["O", 0.8667, 0.0905, 0.1196], ["Y", 0.1785, 0.7029, 0.2921], ["O", 0.0163, 0.6146, 0.1876], ["O", 0.1358, 0.5301, 0.4047], ["Y", 0.5064, 0.7486, 0.77], ["O", 0.8622, 0.0946, 0.814], ["O", 0.7023, 0.6632, 0.2716], ["O", 0.5538, 0.4992, 0.1988], ["O", 0.6264, 0.9514, 0.1391], ["O", 0.2172, 0.7303, 0.4913]]}, "run_times": ["r²SCAN and HSE06 on the channel in our DFT code, 2 runs (3 to 12 atoms): 10 to 58 s each on 16 vCPUs (AMD EPYC).", "melt, quench and vibrations of the glass with PET-MAD, 6 runs (98 atoms): 1,055 to 2,148 s each on 4 vCPUs (AMD EPYC, Intel Xeon).", "r²SCAN relaxation of the glass in our DFT code, 6 runs (98 atoms): 150 to 453 s each on 16 vCPUs (AMD EPYC, Intel Xeon).", "levels of the glass in our DFT code, once with HSE06 and twice with dielectric-dependent PBE0, 6 runs (98 atoms): 297 to 705 s each on 16 vCPUs (AMD EPYC, Intel Xeon).", "melt and quench of the film with PET-MAD, 16 runs (126 atoms): 687 to 2,467 s each on 4 vCPUs (AMD EPYC, Intel Xeon).", "relaxation of the sheet on the film with PET-MAD and D3, 16 runs (162 atoms): 299 to 613 s each on 4 vCPUs (AMD EPYC, Intel Xeon).", "r²SCAN+rVV10 relaxation of the stack in our DFT code, 16 runs (162 atoms): 86 to 252 s each on 16 vCPUs (AMD EPYC, Intel Xeon)."]}